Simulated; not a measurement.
{"formula": "Ca6S5", "space_group": "C2/m", "property": "electronic permittivity and Born charges", "method": {"name": "HSE06 perturbation theory, with the ions held, on the structure from r²SCAN+rVV10", "program": "dft", "known_error": "In our tests of HSE06 on 19 crystals without moments, the electronic permittivity was typically 2% from the measured one, and at worst 35% too low."}, "notes": ["The indices and the reflectance, at normal incidence, hold well below the gap and above the vibrations, and the polarisability is by Clausius and Mossotti's relation. A single permittivity is a mean over directions, and the single index and the reflectance follow from the mean electronic permittivity. The principal indices are listed lowest first, and the birefringence is their spread.", "Tensors have x along a and y in the plane of a and b, and a Born tensor is that of the atom at its site's listed position, with a row for each direction of the field. An element's sites are numbered in the structure's order.", "The structure's stability wasn't tested in HSE06."], "caution": "Some of these results are doubtful; see the notes after them.", "structure": {"cell": {"a": 6.927, "b": 11.999, "c": 6.929, "beta": 109.49}, "sites": [["Ca", "4i", 0.2511, 0, 0.7496], ["Ca", "8j", 0.249, 0.334, 0.749], ["S", "2a", 0, 0, 0], ["S", "4g", 0, 0.3328, 0], ["S", "4h", 0, 0.1665, 0.5]], "relaxed_in": "r²SCAN+rVV10", "starting_structure": "a calculated one from the Alexandria database"}, "values": {"electronic_permittivity": 6.05, "refractive_index": 2.46, "principal_refractive_indices": [2.453, 2.454, 2.472], "birefringence": 0.019, "reflectance_below_the_gap": 0.178, "electronic_polarisability_Å3_per_formula_unit": 40.7, "electronic_permittivity_tensor": [[6.05, 0, 0.04], [0, 6.02, 0], [0.04, 0, 6.08]], "born_charges_e": [{"site": "Ca1", "mean": 2.12, "tensor": [[2.17, 0, 0], [0, 2.03, 0], [0, 0, 2.16]]}, {"site": "Ca2", "mean": 2.16, "tensor": [[2.13, 0, 0], [-0.13, 2.21, -0.01], [-0.01, 0, 2.13]]}, {"site": "S1", "mean": -2.54, "tensor": [[-2.59, 0, -0.42], [0, -2.2, 0], [-0.41, 0, -2.84]]}, {"site": "S2", "mean": -2.53, "tensor": [[-2.28, 0, 0.2], [0, -2.47, 0], [0.21, 0, -2.83]]}, {"site": "S3", "mean": -2.64, "tensor": [[-2.86, 0, 0.01], [0, -2.87, 0], [0.01, 0, -2.17]]}]}, "ground_state": {"method": "r²SCAN+rVV10", "program": "dft", "energy_above_hull_meV_per_atom": 44, "magnetic_order": "none"}, "notes_on_the_results": {"notes": ["Where the gap without exact exchange is narrow or closed, as it is here, HSE06's electronic permittivity can be far off.", "The remaining notes are on the crystal's structure and ground state.", "In r²SCAN+rVV10, a gap as narrow as this crystal's is often half the real one, or less."]}, "run_times": {"this_property": ["HSE06 single point (11 atoms, 36 k-points): 23 s on 16 vCPUs (Intel Xeon).", "HSE06 DFPT permittivity and Born charges with their ground state (11 atoms, 36 k-points, further k-points of its own for the field's response): 3.1 min on 32 vCPUs (Intel Xeon).", "Together these used 1.8 vCPU-hours."]}}